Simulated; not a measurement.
{"formula": "Ti3WC4", "space_group": "R-3m", "property": "Bader charges", "method": {"name": "r²SCAN, with Bader's analysis of the density", "program": "our DFT code", "known_error": "In our tests on over 100 crystals, our DFT code's and VASP's mean charges of an element differed by 0.01 e in the median, and by about 0.3 e at most, in perchlorates, where our DFT code's match a calculation with all the electrons."}, "notes": ["Sites are numbered by element in the order of the structure's list, and are given only where an element's atoms differ by 0.05 e or more.", "A Bader charge is not an oxidation state: in a salt it's usually smaller, and in an alloy it also counts how the atoms share the space.", "Our own script averages the atoms' charges, and gives any maximum of the density on a bond between two like atoms of a non-metal or metalloid to those atoms.", "Electrons between the atoms, as in an electride, count as an atom's unless the density has a maximum there.", "The values leave out spin–orbit coupling."], "caution": "The crystal's structure or ground state is in some doubt; see the notes after the results.", "values": {"mean_charges_e": {"Ti": 1.8, "W": 1.75, "C": -1.78}, "charges_of_unlike_sites_e": {"C1": -1.74, "C2": -1.83}, "mean_basin_volumes_Å3": {"Ti": 7.8, "W": 11.0, "C": 11.8}}, "structure": {"cell": {"a": 3.059, "c": 30.114}, "sites": [["Ti", "3a", 0, 0, 0], ["Ti", "6c", 0, 0, 0.2506], ["W", "3b", 0, 0, 0.5], ["C", "6c", 0, 0, 0.125], ["C", "6c", 0, 0, 0.375]], "relaxed_in": "r²SCAN", "starting_structure": "a calculated one from the Materials Project"}, "ground_state": {"method": "r²SCAN", "program": "our DFT code", "energy_above_hull_meV_per_atom": 57, "magnetic_order": "none"}, "notes_on_the_results": {"notes": ["The remaining notes are on the crystal's structure and ground state.", "Another structure of this formula, one from Alexandria in space group I4/mmm, lies 42 meV per atom below the crystal."]}, "run_times": {"this_property": ["Our DFT code, r²SCAN single point with Bader charges (8 atoms, 1,024 k-points): 11 s on 4 vCPUs (AMD EPYC)."]}}